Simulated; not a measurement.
{"formula": "CaBi(BO3)2", "space_group": "R-3", "property": "dielectric response", "method": {"name": "PBEsol perturbation theory, at 0 K", "program": "dft", "known_error": "In our tests of PBEsol on magnetic insulators, nearly all with a U, the electronic permittivity was typically 17% above the measured one (17 crystals, whose mean errors ran from 5 to 40%), and the static one typically 15% off, mostly too high, and at worst by about 43% (19, many measured at room temperature)."}, "notes": ["The values leave out spin–orbit coupling.", "The remaining notes are on the crystal's structure and ground state.", "r²SCAN can choose the wrong magnetic order, or give one to a crystal that really has none."], "caution": "The crystal's structure or ground state is in some doubt; see the notes after the results.", "structure": {"cell": {"a": 5.021, "c": 16.737}, "sites": [["Ca", "3a", 0, 0, 0], ["Bi", "3b", 0, 0, 0.5], ["B", "6c", 0, 0, 0.2445], ["O", "18f", 0.0023, 0.2752, 0.246]], "relaxed_in": "r²SCAN", "starting_structure": "a calculated one from the Alexandria database"}, "values": {"static_permittivity": null, "electronic_permittivity": null, "ionic_permittivity": null, "refractive_index": null, "principal_refractive_indices": null, "birefringence": null, "reflectance_below_the_gap": null, "electronic_polarisability_Å3_per_formula_unit": null, "static_permittivity_tensor": null, "electronic_permittivity_tensor": null, "born_charges_e": null, "infrared_active_frequencies_cm-1": null, "permittivity_that_each_adds": null, "other_optical_frequencies_cm-1": null, "highest_polar_longitudinal_frequency_cm-1": null}, "ground_state": {"method": "r²SCAN", "program": "dft", "energy_above_hull_meV_per_atom": 45, "magnetic_order": "ferromagnetic", "kind_of_order_is_decided_in_this_method": false}, "notes_on_the_results": {"notes": ["No permittivity is given. In r²SCAN the gap is under 0.3 eV, so the crystal was relaxed again in PBEsol. These results are for that crystal, and the structure that is given is the one from which it began. The new cell is 0.3% smaller. In PBEsol the crystal has no gap, so it screens a steady field completely.", "The remaining notes are on the crystal's structure and ground state.", "The magnetic order is undecided, since a rougher run with opposed spins, which are slight within the atomic spheres, ended near or below parallel spins and wasn't followed up.", "In r²SCAN, a gap as narrow as this crystal's is often half the real one, or less.", "By the formula's charges, its Bi has a partly filled s shell, so in the real crystal those ions may split into two valences, and have no moments. In our tests the lowest forms of BaBiO₃, SrBiO₃ and BiO₂ had two Bi sites and no moments."]}, "run_times": {"this_property": ["PBEsol single point (10 atoms, 81 k-points, spin-polarised): 11 s on 4 vCPUs (Intel Xeon).", "PBEsol single point (10 atoms, 700 k-points, spin-polarised): 5 s on 16 vCPUs (AMD EPYC).", "PBEsol relaxation (10 atoms, 320 k-points, spin-polarised, 5 steps): 8 s on 16 vCPUs (Intel Xeon).", "PBEsol single point with band energies, 4 runs (10 atoms, 700 k-points, spin-polarised): from 7 s (bands at 18 k-points) to 18 s (bands at 350 k-points) on 16 vCPUs (Intel Xeon), summing to 48 s.", "Together these used 17 vCPU-minutes."]}}